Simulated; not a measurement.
{"series": "H in the O vacancy → the vacancy + H on a nearby anion, in a cell of charge +1, at the vacancy that O57 leaves in a stack of orthorhombic HfO₂(100) on amorphous SiO₂, and in stacks of the same bonding, by the share of Zr among Hf and Zr", "what_changes": "the share of Zr among Hf and Zr", "about": "These values are gathered from the members' own records, and the series may have further members that aren't given here. A pair of members is compared in the methods that have both. The methods disagree on it if two put it in opposite orders, each by more than any stated margin, and it's otherwise too close to tell if one is within that margin. Signs are counted likewise. A percentage is null where the mean size is within the margin. Agreement between methods doesn't show that they're right.", "quantities": [{"quantity": "the barrier from the start, in eV", "methods_and_checks": ["Plane-wave PAW DFT, with waves that fade out about a cutoff of 510 eV and end at 561, the one k-point (¼, ¼, ¼) and 0.01 eV of Gaussian smearing. A learned potential proposed each route, and r²SCAN and HSE06 each relaxed its ends and its elastic band, unless a member's note says otherwise. The other hybrids are single points on HSE06's path, and the other functionals on r²SCAN's. Each member has its own lowest route, so the partner atoms can differ, as well as what the series changes. A route has a start and an end. Each is this route's own local minimum, with the reactants or the products side by side, and their lowest form can lie well under it. Against 10 measured activation energies of H₂'s reaction with dangling bonds and of the H's loss, with zero-point terms, HSE06 was 0.35 eV off on average (16% of their size). That missed our marks, but beat predicting no change between like cases. The others' mean misses were: HISS 0.36 eV (17%), r²SCAN 0.39 eV (18%). At the Si and Ge of a channel, its barriers counted from H₂ in the gas were on average 0.33 eV too low (21%), and its energies to free an H atom 0.48 eV too high (18%). Some of the measured barriers count from H₂ dissolved in the oxide, which could move that first error by 0.1 eV (6%) either way. Those are all in Si, SiGe, SiC or SiO₂, and no other material's, passivant's or step's energy was checked."], "members": [{"member": "0%: a vacancy of O, with orthorhombic HfO₂", "note": "In r²SCAN the end lies under 0.03 eV below the top, and so is hardly a minimum.", "HSE06": 2.87, "HISS": 3.06, "r²SCAN": 2.95}, {"member": "50%: a vacancy of O, with orthorhombic Hf₀.₅Zr₀.₅O₂", "HSE06": 2.81, "HISS": 3.01, "r²SCAN": 2.89}], "agreement": {"margin": 0.05, "all methods": {"on_each_member's_sign": {"agree": 2, "disagree": 0}, "on_each_pair's_order": {"agree": 0, "disagree": 0, "too_close_to_tell": 1}}, "HISS against HSE06": {"on_each_member's_sign": {"agree": 2, "disagree": 0}, "on_each_pair's_order": {"agree": 0, "disagree": 0, "too_close_to_tell": 1}, "mean_difference": 0.195, "mean_absolute_difference_as_percent_of_the_mean_size": 6.9, "mean_absolute_difference_in_changes_between_members_as_percent_of_their_mean_size": 16.7}, "r²SCAN against HSE06": {"on_each_member's_sign": {"agree": 2, "disagree": 0}, "on_each_pair's_order": {"agree": 1, "disagree": 0}, "mean_difference": 0.08, "mean_absolute_difference_as_percent_of_the_mean_size": 2.8, "mean_absolute_difference_in_changes_between_members_as_percent_of_their_mean_size": 0.0}}}, {"quantity": "the reverse barrier, in eV", "methods_and_checks": ["Plane-wave PAW DFT, with waves that fade out about a cutoff of 510 eV and end at 561, the one k-point (¼, ¼, ¼) and 0.01 eV of Gaussian smearing. A learned potential proposed each route, and r²SCAN and HSE06 each relaxed its ends and its elastic band, unless a member's note says otherwise. The other hybrids are single points on HSE06's path, and the other functionals on r²SCAN's. Each member has its own lowest route, so the partner atoms can differ, as well as what the series changes. A route has a start and an end. Each is this route's own local minimum, with the reactants or the products side by side, and their lowest form can lie well under it. Against 10 measured activation energies of H₂'s reaction with dangling bonds and of the H's loss, with zero-point terms, HSE06 was 0.35 eV off on average (16% of their size). That missed our marks, but beat predicting no change between like cases. The others' mean misses were: HISS 0.36 eV (17%), r²SCAN 0.39 eV (18%). At the Si and Ge of a channel, its barriers counted from H₂ in the gas were on average 0.33 eV too low (21%), and its energies to free an H atom 0.48 eV too high (18%). Some of the measured barriers count from H₂ dissolved in the oxide, which could move that first error by 0.1 eV (6%) either way. Those are all in Si, SiGe, SiC or SiO₂, and no other material's, passivant's or step's energy was checked."], "members": [{"member": "0%: a vacancy of O, with orthorhombic HfO₂", "note": "In r²SCAN the end lies under 0.03 eV below the top, and so is hardly a minimum.", "HSE06": 0.08, "HISS": 0.12, "r²SCAN": 0.02}, {"member": "50%: a vacancy of O, with orthorhombic Hf₀.₅Zr₀.₅O₂", "HSE06": 0.08, "HISS": 0.12, "r²SCAN": 0.03}], "agreement": {"margin": 0.05, "all methods": {"on_each_member's_sign": {"agree": 0, "disagree": 0, "too_close_to_tell": 2}, "on_each_pair's_order": {"agree": 0, "disagree": 0, "too_close_to_tell": 1}}, "HISS against HSE06": {"on_each_member's_sign": {"agree": 2, "disagree": 0}, "on_each_pair's_order": {"agree": 0, "disagree": 0, "too_close_to_tell": 1}, "mean_difference": 0.04, "mean_absolute_difference_as_percent_of_the_mean_size": 50.0, "mean_absolute_difference_in_changes_between_members_as_percent_of_their_mean_size": null}, "r²SCAN against HSE06": {"on_each_member's_sign": {"agree": 0, "disagree": 0, "too_close_to_tell": 2}, "on_each_pair's_order": {"agree": 0, "disagree": 0, "too_close_to_tell": 1}, "mean_difference": -0.055, "mean_absolute_difference_as_percent_of_the_mean_size": 68.8, "mean_absolute_difference_in_changes_between_members_as_percent_of_their_mean_size": null}}}, {"quantity": "the reaction energy, in eV", "methods_and_checks": ["Plane-wave PAW DFT, with waves that fade out about a cutoff of 510 eV and end at 561, the one k-point (¼, ¼, ¼) and 0.01 eV of Gaussian smearing. A learned potential proposed each route, and r²SCAN and HSE06 each relaxed its ends and its elastic band, unless a member's note says otherwise. The other hybrids are single points on HSE06's path, and the other functionals on r²SCAN's. Each member has its own lowest route, so the partner atoms can differ, as well as what the series changes. A route has a start and an end. Each is this route's own local minimum, with the reactants or the products side by side, and their lowest form can lie well under it. Against 10 measured activation energies of H₂'s reaction with dangling bonds and of the H's loss, with zero-point terms, HSE06 was 0.35 eV off on average (16% of their size). That missed our marks, but beat predicting no change between like cases. The others' mean misses were: HISS 0.36 eV (17%), r²SCAN 0.39 eV (18%). At the Si and Ge of a channel, its barriers counted from H₂ in the gas were on average 0.33 eV too low (21%), and its energies to free an H atom 0.48 eV too high (18%). Some of the measured barriers count from H₂ dissolved in the oxide, which could move that first error by 0.1 eV (6%) either way. Those are all in Si, SiGe, SiC or SiO₂, and no other material's, passivant's or step's energy was checked."], "members": [{"member": "0%: a vacancy of O, with orthorhombic HfO₂", "note": "In r²SCAN the end lies under 0.03 eV below the top, and so is hardly a minimum.", "HSE06": 2.79, "HISS": 2.95, "r²SCAN": 2.93}, {"member": "50%: a vacancy of O, with orthorhombic Hf₀.₅Zr₀.₅O₂", "HSE06": 2.73, "HISS": 2.89, "r²SCAN": 2.85}], "agreement": {"margin": 0.05, "all methods": {"on_each_member's_sign": {"agree": 2, "disagree": 0}, "on_each_pair's_order": {"agree": 1, "disagree": 0}}, "HISS against HSE06": {"on_each_member's_sign": {"agree": 2, "disagree": 0}, "on_each_pair's_order": {"agree": 1, "disagree": 0}, "mean_difference": 0.16, "mean_absolute_difference_as_percent_of_the_mean_size": 5.8, "mean_absolute_difference_in_changes_between_members_as_percent_of_their_mean_size": 0.0}, "r²SCAN against HSE06": {"on_each_member's_sign": {"agree": 2, "disagree": 0}, "on_each_pair's_order": {"agree": 1, "disagree": 0}, "mean_difference": 0.13, "mean_absolute_difference_as_percent_of_the_mean_size": 4.7, "mean_absolute_difference_in_changes_between_members_as_percent_of_their_mean_size": 33.3}}}]}